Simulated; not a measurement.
{"material": "MoB on 3C-SiC(110)", "family": "contacts to silicon carbide", "design": {"semiconductor": "3C-SiC", "face": "(110)", "contact": "MoB"}, "name": "MoB on 3C-SiC(110)", "semiconductor": "3C-SiC", "semiconductor_face": "(110)", "contact": "MoB", "contact_structure": "relaxed from COD 9008953", "contact_space_group": "I4_1/amd", "spin": "none, so any magnetic order is left out", "terminating_element": null, "segregated_element": null, "method": "Periodic cells of alternating semiconductor and contact, each with two interfaces and its own orientation of the contact, which takes the strain. The learned potential PET-MAD chose each cell's endings and arrangement. Our DFT code then relaxed all but the semiconductor's middle in r²SCAN (PAW, 480 eV). A barrier joins r²SCAN's Fermi level to the bulk's HSE06 band edges through the electrostatic potential in that middle, with spin–orbit coupling in the valence edge. It and the interface energy are means of the cell's two interfaces. The interface energy is against the bulk semiconductor and the strained contact, whose strain energy is the learned potential's, at the chemical potentials given, which are in the middle of any range that is left free, and against the pure element for any added atoms. That with no reservoir has each cell at the potentials that favour it least, of those that the two crystals allow. A relaxation has settled once its forces are under 0.12 eV/Å and the next step promises under 0.03 eV, or once they are under 0.35 eV/Å and two steps have gained under 0.03 eV.", "check_against_measurements": {"summary": "This method failed its comparison with measurements on such contacts. Against 8 published barriers of cleanly laid or reacted contacts on bare 6H-SiC, it was 0.39 eV off (root mean square), and 0.18 eV too high on average. Seven more, on oxygen-covered 3C-SiC, were 0.71 eV too low. Over all 15, the difference between two contacts was 0.51 eV off, which is worse than the 0.41 eV of predicting none, and had the right sign in only 12 of 23 pairs that differ by 0.2 eV or more. Most compounds, and interface energies, are unchecked. The calculated gaps are 0.11 to 0.14 eV under the measured ones in Hara's thesis (Kyoto University). So these values are this method's, and aren't known to be a real contact's.", "properties": {}}, "notes": ["with one cell, the barrier is that of the arrangement found, and another search could give a different one", "every interface is clean and at 0 K; the search lets the outer 3 to 4 Å of each crystal mix, which for a reactive metal can take up most or all of the contact, as that may be only 11 Å thick", "the search is short and can miss the lowest arrangement, and the barriers have no image lowering or band bending", "the k-mesh is shifted to leave out the zone's centre, so states at a band's very edge aren't sampled; a negative barrier means that the Fermi level lies in the band, and its size is rough", "VASP supplied the band edges' small steps from the k-mesh to the true extrema, and the spin–orbit shift"], "electron_barrier_eV": 0.67, "hole_barrier_eV": 1.56, "hse06_band_gap_eV": 2.22, "interface_energy_J_per_m2": 2.3, "interface_energy_with_no_reservoir_J_per_m2": 2.46, "values_are": "means over the cells", "cells_without_a_result": 0, "barrier_standard_error_eV": 0.27, "barrier_standard_error_is": "from the 0.27 eV by which such a contact's cells usually scatter", "chemical_potentials_against_the_elements_eV": {"Si": -0.36, "C": -0.36, "Mo": -0.53, "B": -0.53}, "cells": [{"contact_face": "(001)", "contact_strains_percent": [-1.2, -6.8], "area_angstrom2": 53.6, "formula": "C53B36Mo36Si56", "electron_barrier_eV": 0.67, "hole_barrier_eV": 1.56, "interface_energy_J_per_m2": 2.3, "k_mesh": [4, 4, 1], "largest_force_eV_per_angstrom": 0.088, "relaxation_settled": true, "thickest_mixed_layer_angstrom": 0.0, "contact_atoms": 72, "contact_atoms_over_3.6_angstrom_from_the_semiconductors": 46, "structure_from_the_learned_potential": {"lattice_angstrom": [[6.157, 0.0, 0.0], [0.0, 8.707, 0.0], [3.076, -3.59, 34.921]], "species": ["Mo", "Mo", "Mo", "Mo", "Mo", "Mo", "B", "B", "B", "B", "B", "B", "B", "B", "B", "B", "B", "B", "Mo", "Mo", "Mo", "Mo", "Mo", "Mo", "Si", "Si", "C", "C", "Si", "Si", "Si", "Si", "C", "C", "Si", "Si", "C", "C", "C", "C", "Si", "Si", "Si", "Si", "C", "C", "Si", "Si", "C", "C", "C", "C", "Si", "Si", "Si", "C", "Si", "C", "Si", "C", "Si", "C", "Si", "C", "Si", "C", "Si", "C", "Si", "C", "Si", "C", "Si", "C", "Si", "C", "Si", "C", "Si", "C", "Si", "C", "Si", "C", "Si", "C", "Si", "C", "Si", "C", "Si", "C", "Si", "C", "Si", "C", "Si", "C", "Si", "C", "Si", "C", "Si", "C", "Si", "C", "Si", "C", "Si", "C", "Si", "C", "Si", "C", "Si", "C", "Si", "C", "C", "C", "Si", "C", "C", "Si", "Si", "Si", "C", "Si", "Si", "C", "C", "Si", "Si", "Mo", "Mo", "Mo", "Mo", "Mo", "Mo", "B", "B", "B", "B", "B", "B", "B", "B", "B", "B", "B", "B", "Mo", "Mo", "Mo", "Mo", "Mo", "Mo", "Mo", "Mo", "Mo", "Mo", "Mo", "Mo", "B", "B", "B", "B", "B", "B", "B", "B", "B", "B", "B", "B", "Mo", "Mo", "Mo", "Mo", "Mo", "Mo"], "cartesian_positions_angstrom": [[3.085, 7.735, -15.799], [0.005, 7.734, -15.799], [3.085, 4.778, -15.762], [0.006, 4.778, -15.762], [3.084, 1.958, -15.749], [0.005, 1.958, -15.749], [1.543, 6.248, -15.063], [4.622, 6.248, -15.063], [1.544, 0.501, -15.007], [4.622, 0.501, -15.007], [1.543, 3.371, -14.882], [4.622, 3.371, -14.881], [4.621, 7.731, -14.112], [1.543, 7.731, -14.112], [4.622, 4.822, -13.966], [1.543, 4.822, -13.966], [1.542, 1.921, -13.953], [4.621, 1.921, -13.952], [3.081, 6.322, -13.309], [0.003, 6.322, -13.309], [3.082, 0.425, -13.22], [0.003, 0.425, -13.22], [0.002, 3.365, -13.015], [3.08, 3.365, -13.015], [1.542, 1.867, -11.657], [4.62, 1.868, -11.657], [0.002, 7.685, -11.491], [3.081, 7.685, -11.491], [1.542, 6.62, -11.348], [4.62, 6.62, -11.348], [-0.002, 4.323, -10.19], [3.077, 4.322, -10.19], [4.617, 5.409, -9.973], [1.539, 5.408, -9.972], [3.08, 0.01, -9.966], [-0.0, 0.01, -9.966], [1.54, 1.084, -9.958], [4.618, 1.086, -9.958], [0.001, 3.277, -8.535], [3.077, 3.275, -8.534], [1.539, 2.204, -8.473], [4.618, 2.206, -8.472], [4.618, 6.505, -8.441], [1.539, 6.504, -8.441], [3.078, 7.605, -8.449], [0.0, 7.606, -8.449], [-0.001, 4.35, -6.957], [3.079, 4.35, -6.958], [4.617, 1.101, -6.932], [1.54, 1.1, -6.931], [1.539, 5.431, -6.914], [4.617, 5.433, -6.914], [3.079, 0.006, -6.921], [6.156, 0.007, -6.922], [4.618, 6.529, -5.384], [3.078, 3.266, -5.401], [4.618, 2.181, -5.39], [3.078, 7.619, -5.386], [1.539, 6.528, -5.385], [6.157, 3.266, -5.401], [1.539, 2.18, -5.39], [6.157, 7.62, -5.386], [0.0, 0.0, -3.848], [4.618, 5.442, -3.848], [0.0, 4.354, -3.848], [4.618, 1.088, -3.848], [3.079, 0.0, -3.848], [1.539, 5.442, -3.848], [3.079, 4.354, -3.848], [1.539, 1.088, -3.848], [1.539, 2.177, -2.309], [0.0, 7.619, -2.309], [1.539, 6.531, -2.309], [0.0, 3.265, -2.309], [4.618, 2.177, -2.309], [3.079, 7.619, -2.309], [4.618, 6.531, -2.309], [3.079, 3.265, -2.309], [3.079, 4.354, -0.77], [1.539, 1.088, -0.77], [3.079, 0.0, -0.77], [1.539, 5.442, -0.77], [6.157, 4.354, -0.77], [4.618, 1.088, -0.77], [6.157, 0.0, -0.77], [4.618, 5.442, -0.77], [4.618, 6.531, 0.77], [3.079, 3.265, 0.77], [4.618, 2.177, 0.77], [3.079, 7.619, 0.77], [1.539, 6.531, 0.77], [0.0, 3.265, 0.77], [1.539, 2.177, 0.77], [0.0, 7.619, 0.77], [0.0, 0.0, 2.309], [4.618, 5.442, 2.309], [0.0, 4.354, 2.309], [4.618, 1.088, 2.309], [3.079, 0.0, 2.309], [1.539, 5.442, 2.309], [3.079, 4.354, 2.309], [1.539, 1.088, 2.309], [1.539, 2.177, 3.848], [0.0, 7.619, 3.848], [1.539, 6.531, 3.848], [0.0, 3.265, 3.848], [4.618, 2.177, 3.848], [3.079, 7.619, 3.848], [4.618, 6.531, 3.848], [3.079, 3.265, 3.848], [3.078, 4.36, 5.393], [1.54, 1.076, 5.393], [3.085, -0.006, 5.376], [1.539, 5.446, 5.369], [0.001, 4.36, 5.392], [4.618, 1.082, 5.389], [-0.006, -0.006, 5.376], [4.618, 5.447, 5.437], [3.087, 3.244, 6.898], [6.15, 3.242, 6.896], [1.539, 6.522, 6.917], [3.079, 7.604, 6.915], [0.001, 7.605, 6.914], [4.618, 2.182, 6.933], [1.54, 2.175, 6.937], [4.619, 6.506, 7.054], [1.535, 5.384, 8.329], [0.006, 0.074, 8.355], [3.079, 0.074, 8.355], [4.62, 1.156, 8.485], [1.542, 1.15, 8.494], [0.107, 4.14, 8.573], [2.972, 4.144, 8.576], [4.619, 5.556, 10.16], [4.622, 2.641, 10.228], [1.544, 2.641, 10.246], [4.621, 8.516, 10.347], [1.542, 8.525, 10.364], [1.544, 5.625, 10.376], [6.147, 4.134, 11.042], [3.093, 4.133, 11.043], [6.147, 7.035, 11.116], [3.095, 7.036, 11.116], [3.089, 1.236, 11.136], [6.152, 1.235, 11.136], [0.003, 2.704, 12.035], [3.083, 2.704, 12.035], [6.138, 5.575, 12.065], [3.105, 5.575, 12.066], [3.083, 8.482, 12.132], [0.003, 8.482, 12.132], [4.622, 4.141, 12.828], [4.622, 1.251, 12.842], [1.542, 4.142, 12.846], [1.543, 1.251, 12.851], [4.622, 7.012, 12.864], [1.544, 7.024, 12.9], [3.086, 2.693, 14.735], [3.087, 8.496, 14.717], [3.084, 5.576, 14.741], [-0.0, 2.693, 14.735], [-0.001, 8.496, 14.717], [0.001, 5.576, 14.741], [1.542, 1.238, 15.488], [1.542, 7.037, 15.481], [1.542, 4.132, 15.519], [4.62, 1.238, 15.494], [4.62, 7.036, 15.481], [4.62, 4.133, 15.523], [3.081, 1.232, 16.505], [3.081, 7.043, 16.499], [3.081, 4.136, 16.535], [0.003, 1.232, 16.505], [0.002, 7.043, 16.499], [0.003, 4.136, 16.535], [1.543, 2.674, 17.288], [1.543, 8.487, 17.256], [1.543, 5.604, 17.286], [4.621, 2.675, 17.291], [4.621, 8.487, 17.258], [4.621, 5.604, 17.287]]}, "structure_relaxed_in_r2scan": {"lattice_angstrom": [[6.157, 0.0, 0.0], [0.0, 8.707, 0.0], [3.079, -3.593, 34.872]], "species": ["Mo", "Mo", "Mo", "Mo", "Mo", "Mo", "B", "B", "B", "B", "B", "B", "B", "B", "B", "B", "B", "B", "Mo", "Mo", "Mo", "Mo", "Mo", "Mo", "Si", "Si", "C", "C", "Si", "Si", "Si", "Si", "C", "C", "Si", "Si", "C", "C", "C", "C", "Si", "Si", "Si", "Si", "C", "C", "Si", "Si", "C", "C", "C", "C", "Si", "Si", "Si", "C", "Si", "C", "Si", "C", "Si", "C", "Si", "C", "Si", "C", "Si", "C", "Si", "C", "Si", "C", "Si", "C", "Si", "C", "Si", "C", "Si", "C", "Si", "C", "Si", "C", "Si", "C", "Si", "C", "Si", "C", "Si", "C", "Si", "C", "Si", "C", "Si", "C", "Si", "C", "Si", "C", "Si", "C", "Si", "C", "Si", "C", "Si", "C", "Si", "C", "Si", "C", "Si", "C", "Si", "C", "C", "C", "Si", "C", "C", "Si", "Si", "Si", "C", "Si", "Si", "C", "C", "Si", "Si", "Mo", "Mo", "Mo", "Mo", "Mo", "Mo", "B", "B", "B", "B", "B", "B", "B", "B", "B", "B", "B", "B", "Mo", "Mo", "Mo", "Mo", "Mo", "Mo", "Mo", "Mo", "Mo", "Mo", "Mo", "Mo", "B", "B", "B", "B", "B", "B", "B", "B", "B", "B", "B", "B", "Mo", "Mo", "Mo", "Mo", "Mo", "Mo"], "cartesian_positions_angstrom": [[3.081, 7.729, -15.818], [0.0, 7.729, -15.818], [3.081, 4.774, -15.76], [0.0, 4.774, -15.76], [3.082, 1.939, -15.8], [-0.001, 1.939, -15.8], [1.541, 6.242, -15.095], [4.619, 6.242, -15.094], [1.541, 0.494, -15.046], [4.619, 0.494, -15.046], [1.541, 3.368, -14.916], [4.619, 3.37, -14.911], [4.619, 7.732, -14.115], [1.541, 7.732, -14.116], [4.619, 4.812, -13.948], [1.541, 4.811, -13.951], [1.541, 1.92, -14.01], [4.619, 1.921, -14.006], [3.079, 6.326, -13.33], [0.002, 6.326, -13.33], [3.08, 0.436, -13.242], [0.002, 0.436, -13.242], [0.002, 3.347, -13.039], [3.08, 3.347, -13.039], [1.54, 1.884, -11.646], [4.619, 1.888, -11.646], [0.001, 7.689, -11.513], [3.08, 7.689, -11.513], [1.54, 6.62, -11.353], [4.619, 6.622, -11.352], [0.001, 4.34, -10.171], [3.08, 4.339, -10.171], [4.619, 5.425, -9.972], [1.541, 5.425, -9.972], [3.08, 0.008, -9.963], [0.001, 0.008, -9.963], [1.54, 1.078, -9.958], [4.619, 1.079, -9.959], [0.001, 3.276, -8.534], [3.08, 3.275, -8.534], [1.54, 2.202, -8.473], [4.619, 2.201, -8.472], [4.619, 6.51, -8.436], [1.54, 6.509, -8.435], [3.079, 7.607, -8.447], [0.001, 7.608, -8.446], [0.001, 4.347, -6.958], [3.079, 4.347, -6.958], [4.618, 1.1, -6.929], [1.54, 1.101, -6.93], [1.54, 5.431, -6.914], [4.618, 5.431, -6.915], [3.079, 0.008, -6.92], [6.158, 0.008, -6.921], [4.618, 6.528, -5.384], [3.079, 3.266, -5.4], [4.618, 2.179, -5.389], [3.079, 7.62, -5.386], [1.539, 6.528, -5.384], [6.158, 3.267, -5.4], [1.54, 2.179, -5.389], [6.157, 7.62, -5.386], [0.0, 0.0, -3.848], [4.618, 5.442, -3.848], [0.0, 4.354, -3.848], [4.618, 1.088, -3.848], [3.079, 0.0, -3.848], [1.539, 5.442, -3.848], [3.079, 4.354, -3.848], [1.539, 1.088, -3.848], [1.539, 2.177, -2.309], [0.0, 7.619, -2.309], [1.539, 6.531, -2.309], [0.0, 3.265, -2.309], [4.618, 2.177, -2.309], [3.079, 7.619, -2.309], [4.618, 6.531, -2.309], [3.079, 3.265, -2.309], [3.079, 4.354, -0.77], [1.539, 1.088, -0.77], [3.079, 0.0, -0.77], [1.539, 5.442, -0.77], [6.157, 4.354, -0.77], [4.618, 1.088, -0.77], [6.157, 0.0, -0.77], [4.618, 5.442, -0.77], [4.618, 6.531, 0.77], [3.079, 3.265, 0.77], [4.618, 2.177, 0.77], [3.079, 7.619, 0.77], [1.539, 6.531, 0.77], [0.0, 3.265, 0.77], [1.539, 2.177, 0.77], [0.0, 7.619, 0.77], [0.0, 0.0, 2.309], [4.618, 5.442, 2.309], [0.0, 4.354, 2.309], [4.618, 1.088, 2.309], [3.079, 0.0, 2.309], [1.539, 5.442, 2.309], [3.079, 4.354, 2.309], [1.539, 1.088, 2.309], [1.539, 2.177, 3.848], [0.0, 7.619, 3.848], [1.539, 6.531, 3.848], [0.0, 3.265, 3.848], [4.618, 2.177, 3.848], [3.079, 7.619, 3.848], [4.618, 6.531, 3.848], [3.079, 3.265, 3.848], [3.082, 4.365, 5.393], [1.54, 1.088, 5.398], [3.082, -0.007, 5.374], [1.54, 5.448, 5.375], [-0.003, 4.365, 5.393], [4.618, 1.077, 5.384], [-0.003, -0.007, 5.374], [4.618, 5.454, 5.44], [3.097, 3.251, 6.905], [6.14, 3.251, 6.905], [1.54, 6.523, 6.923], [3.073, 7.613, 6.915], [0.006, 7.613, 6.915], [4.618, 2.178, 6.915], [1.54, 2.197, 6.939], [4.618, 6.518, 7.077], [1.54, 5.348, 8.318], [0.008, 0.088, 8.333], [3.073, 0.088, 8.333], [4.619, 1.16, 8.492], [1.54, 1.161, 8.511], [0.059, 4.183, 8.561], [3.022, 4.184, 8.561], [4.619, 5.514, 10.125], [4.619, 2.632, 10.239], [1.541, 2.631, 10.276], [4.619, 8.497, 10.329], [1.541, 8.528, 10.379], [1.541, 5.607, 10.36], [6.149, 4.123, 11.05], [3.09, 4.123, 11.05], [6.151, 7.024, 11.074], [3.088, 7.024, 11.074], [3.094, 1.225, 11.125], [6.144, 1.225, 11.125], [-0.006, 2.695, 12.049], [3.088, 2.695, 12.049], [6.144, 5.572, 12.042], [3.095, 5.572, 12.041], [3.081, 8.464, 12.134], [0.001, 8.464, 12.135], [4.619, 4.132, 12.838], [4.619, 1.228, 12.838], [1.541, 4.136, 12.857], [1.541, 1.235, 12.848], [4.62, 7.006, 12.838], [1.541, 7.018, 12.887], [3.085, 2.674, 14.675], [3.088, 8.475, 14.685], [3.079, 5.576, 14.685], [-0.003, 2.674, 14.675], [-0.006, 8.475, 14.685], [0.003, 5.576, 14.685], [1.541, 1.22, 15.435], [1.541, 7.03, 15.453], [1.541, 4.12, 15.446], [4.62, 1.221, 15.452], [4.62, 7.028, 15.458], [4.62, 4.122, 15.446], [3.08, 1.222, 16.473], [3.081, 7.028, 16.474], [3.08, 4.122, 16.474], [0.002, 1.222, 16.473], [0.001, 7.028, 16.474], [0.002, 4.122, 16.473], [1.541, 2.666, 17.235], [1.541, 8.48, 17.235], [1.541, 5.575, 17.232], [4.62, 2.671, 17.24], [4.62, 8.481, 17.241], [4.62, 5.574, 17.241]]}}], "notes_on_the_results": {"notes": ["the search could add or remove atoms at the chemical potentials given, as if from a reservoir, and the interface energy includes what that gained; had the two crystals been their only source, with pure elements left over, the same cells would give 2.46 J/m², or less if those elements reacted in turn"]}, "run_times": ["structure search with the learned potential PET-MAD (181 atoms): 1,118 s on 16 vCPUs (AMD EPYC).", "r²SCAN relaxation in our DFT code (181 atoms): 150 s on 16 vCPUs (Intel Xeon).", "r²SCAN single point in our DFT code (181 atoms): 805 s on 16 vCPUs (Intel Xeon)."]}